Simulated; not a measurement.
{"formula": "NiBr2F8", "space_group": "P-1", "property": "band gap", "method": {"name": "HSE06, without phonons or spin–orbit coupling", "program": "dft", "known_error": "In our tests on 44 magnetic insulators of 3d metals, HSE06 missed the measured gap, mostly an edge of absorption, by 0.7 eV on average, and was usually too wide."}, "notes": ["Whether the gap is direct is judged in the zone of the magnetic cell, which is twice as large as the crystal's primitive cell and folds its bands.", "Excitations within a partly filled d shell can absorb light far below this gap.", "The remaining notes are on the crystal's structure and ground state.", "r²SCAN+rVV10 can choose the wrong magnetic order, or give one to a crystal that really has none."], "caution": "The crystal's structure or ground state is in some doubt; see the notes after the results.", "values": {"band_gap_eV": 4.5, "gap_type": "indirect", "least_direct_gap_eV": 4.55}, "structure": {"cell": {"a": 5.591, "b": 5.675, "c": 5.98, "alpha": 79.13, "beta": 70.06, "gamma": 69.91}, "sites": [["Ni", "1a", 0, 0, 0], ["Br", "2i", 0.428, 0.8123, 0.2437], ["F", "2i", 0.1238, 0.1314, 0.206], ["F", "2i", 0.1943, 0.6739, 0.1793], ["F", "2i", 0.3278, 1.0158, 0.7306], ["F", "2i", 0.337, 0.4925, 0.7329]], "relaxed_in": "r²SCAN+rVV10", "starting_structure": "a calculated one from the Alexandria database"}, "ground_state": {"method": "r²SCAN+rVV10", "program": "dft", "energy_above_hull_meV_per_atom": 90, "band_gap_eV": 2.76, "magnetic_order": "antiferromagnetic", "kind_of_order_is_decided_in_this_method": false}, "notes_on_the_results": {"notes": ["The remaining notes are on the crystal's structure and ground state.", "The magnetic order is undecided, since the lowest states are too close to rank with confidence.", "The gap depends on the order: in r²SCAN+rVV10 and on the same k-points, another state, with a net moment of 2.0 μB per formula unit, has a gap that is 0.17 eV narrower."]}, "run_times": {"this_property": ["HSE06 single point with band energies (22 atoms, 24 k-points, bands at 4 k-points, spin-polarised): 34 s on 16 vCPUs (Intel Xeon)."]}}